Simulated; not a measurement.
{"title": "HBr breaking the Si–Si back bond of (*Si)₂(*SiH)SiH, on Si(100)-(2×1), with one H on each dimer atom", "sort": "cleavage of a back bond", "process": "chemical etching, by neutral molecules or atoms in a vacuum, with no ions, light or solvent", "equation": "(*Si)₂(*SiH)SiH + HBr(g) → (*Si)(*SiH)SiHBr + *SiH", "notation": "A star marks an atom that is bound to the rest of the solid, a dot a dangling bond, and (g) one molecule or atom in the gas.", "surface": "Si(100)-(2×1), with one H on each dimer atom.", "molecules": ["HBr, hydrogen bromide"], "series": [{"series": "A molecule breaks one of a surface atom's bonds (the proton's relay: none; the surface: Si(100)-(2×1), with one H on each dimer atom; the site: 1; the bond: to *Si (a back bond); the atom's end groups: H; the atom's bonds to the solid: 3)", "what_changes": "the etchant", "here": "HBr"}, {"series": "A molecule breaks one of a surface atom's bonds (the etchant: HBr; the proton's relay: none; the surface: Si(100)-(2×1), with one H on each dimer atom; the site: 1; the atom's end groups: H; the atom's bonds to the solid: 3; the kind of bond: one to the solid)", "what_changes": "the bond", "here": "to *Si (a back bond)"}, {"series": "A molecule breaks one of a surface atom's bonds (the etchant: HBr; the proton's relay: none; the surface: Si(100)-(2×1), with one H on each dimer atom; the site: 1; the bond: to *Si (a back bond); the atom's bonds to the solid: 3)", "what_changes": "the atom's end groups", "here": "H"}, {"series": "A molecule breaks one of a surface atom's bonds (the etchant: HBr; the proton's relay: none; the atom's end groups: H; the atom's bonds to the solid: 3; the kind of bond: one to the solid)", "what_changes": "the surface and its site, and where an atom has unlike bonds the one that breaks", "here": "Si(100)-(2×1), with one H on each dimer atom; site 1; (*Si)₂(*SiH)SiH; bond to *Si (a back bond)"}], "method": {"slab": "The slab was cut from the bulk crystal, with 7 atomic layers and an H-capped back. The lowest 2 layers and their H are held. For this record DFT relaxed all but the 32 held atoms of the slab's 80 (Si₅₆H₂₄), in a periodic cell of 10.87 by 10.87 Å at 90° (1.18 nm²) that is 25 Å high.", "dft": "Plane-wave PAW DFT, with a cutoff of 510 eV (around which the plane waves fade out), a 2×2 mesh of k-points shifted from Γ by 0.5 and 0.5 of a step, Gaussian smearing of 0.01 eV and a dipole correction. Each gas is one molecule in a box, at the same cutoff. Structures were converged on r²SCAN+rVV10's own forces, to 0.03 eV/Å unless a doubt says otherwise, by our optimiser, in which a learned potential only chooses the next point. Each energy is then a single point with a search for lower electronic states, magnetic ones included. The values in HSE06-D3(BJ), rev-vdW-DF2, RPBE and ωB97M-V are such single points on r²SCAN+rVV10's structures, and not those methods' own minima or saddles. RPBE has no dispersion term, so can put a state that dispersion binds, as it does a large adsorbed molecule, far too high.", "search": "Paths were searched with the potential PET-MAD (PET-MAD-S 1.6, learned from r²SCAN without spin), with D3(BJ) added. From 2 choices of reacting atoms it relaxed 240 poses with the bonds half made, tried to climb from 2 of them to saddles, and drove the bonds from 78 other starts, and found 0 paths. One of the lowest paths was then tried in DFT. A path, or another reaction altogether, may exist. Beside those counts, a second search from 22 new starts, with another learned potential, offered DFT one further path.", "zero_point_terms": "They are harmonic, from the vibrations of 12 atoms at and around the reacting bonds, with all the others held.", "warnings": "The optimiser's points go through the program's interface for dynamics, which can warn of a trajectory's energy whenever the search jumps to an unrelated structure. A real change of electronic state at a given structure shows against its single point, and is then listed as a doubt."}, "known_errors": ["Where 17 saddles from the same search were set against experiments, mostly for small molecules on silicon and metals, r²SCAN+rVV10's energy from the gas was off by 0.38 eV on average (70% of their mean size), and too low in 16. Against seven measured activation energies of eliminations from silanes, halodisilanes and germanes in the gas, r²SCAN+rVV10 with zero-point terms was off by 0.18 eV on average (8%), and missed our mark on the changes between like reactions (0.28 eV off, or about 100% of their mean size). On those molecules ωB97M-V (7%) and CCSD(T) (5%) met our marks. The highest step of one atom's removal didn't predict the measured activation energies of eight whole etches of Si and SiO₂, and missed our mark. Three of those, all by halogens or their atoms, had a stage for which no path to a stable product was found, and the other five were off by 0.8 eV on average (about 80%).", "In a random 44 steps with a whole barrier, a harder search from another seed moved that by a mean 0.04 eV (3%), and lowered no highest saddle by over 0.05 eV, but in two it found only a barrier 0.3 or 0.5 eV (5 or 48%) higher. Of eight with a partial or stray path, it lowered one by 1.05 eV (75% of those barriers' mean). Of 11 with no barrier, it gave a saddle in one. ", "Energies are electronic ones, extrapolated to no smearing, with no zero-point, thermal or entropy terms and no spin–orbit coupling. They hold for this slab and coverage, and the slab's size wasn't varied for this case."], "doubts": ["This is the flat monohydride, whereas a wafer that was last cleaned in HF is rougher and richer in H."], "reacting_bonds": {"mechanism_searched": "The reacting Si atom gains Br, and the Si atom from which it parts gains H.", "where_the_product's_search_began": "directly", "bonds_to_form": ["Si49–Br81", "Si48–H82"], "bonds_to_break": ["Br81–H82", "Si49–Si48"]}, "outcome": "No path for this step was found, so the barrier is unknown. The search ended thus: “It reacted in another way first.” The product is the lowest that a separate search with the potential found, relaxed by DFT.", "values": [{"quantity": "barrier", "definition": "No path was found.", "eV": null}, {"quantity": "adsorption energy", "definition": "The energy of the adsorbed complex less that of the reactants apart. It's negative where the gas binds, before it reacts. Only places near the reacting sites were searched.", "eV": {"r²SCAN+rVV10": -0.17, "HSE06-D3(BJ)": -0.25, "rev-vdW-DF2": -0.17, "RPBE": 0.14, "ωB97M-V": -0.18}, "agreement": "The slab's 4 methods with dispersion agree on the sign, and span 0.08 eV, or 47% of r²SCAN+rVV10's value. RPBE, without dispersion, has the opposite sign to r²SCAN+rVV10.", "zero_point_term_to_add_eV": {"r²SCAN+rVV10": 0.02}}, {"quantity": "reaction energy", "definition": "The energy of the surface after the step less that of the reactants apart. It's negative where the step releases energy.", "eV": {"r²SCAN+rVV10": -0.26, "HSE06-D3(BJ)": -0.29, "rev-vdW-DF2": -0.23, "RPBE": 0.22, "ωB97M-V": -0.33}, "agreement": "The slab's 4 methods with dispersion agree on the sign, and span 0.10 eV, or 38% of r²SCAN+rVV10's value. RPBE, without dispersion, has the opposite sign to r²SCAN+rVV10.", "zero_point_term_to_add_eV": {"r²SCAN+rVV10": 0.07}}], "states": {"about": "All of these are r²SCAN+rVV10's, unless a key names another method. An atom's number is its place in the cell, and a bonded neighbour is any atom within about 1.3 times the sum of the covalent radii, which at a saddle can be a mere contact. Energies count from the surface before the step, with any arriving gas far away. Stiff vibrations are the harmonic ones above 1300 cm⁻¹, of the atoms around the reacting bonds alone. Bader's charges are left out where their basins were doubtful, and on a slab with covalent bonds between like atoms, where their signs can mislead. Löwdin's are on another scale, and are too positive by the electrons that their orbitals miss, as their mean shows. A slab's gap and edges are those of the whole thin slab at its k-points, surface states and underside included, so they aren't the material's own. Those points omit Γ, so they can overstate even the slab's gap, and serve only to compare states. Where a molecule has no bound empty level, its LUMO is a state of its box. The dipole is the whole cell's, and is positive where its positive end is on top.", "in_order": [{"state": "the surface before the step", "is": "a minimum", "lengths_Å": {"Si49–Si48": 2.36}, "stiff_vibrations_per_cm": [2154, 2157, 2162], "bonded_neighbours_Å": {"Si48": "Si36 2.35, Si49 2.36, Si56 2.36, Si33 2.38", "Si49": "H73 1.49, Si41 2.36, Si48 2.36, Si52 2.41"}, "loewdin_charges_e": {"Si48": 0.02, "Si49": 0.15, "mean of all atoms": 0.04}, "gap_eV": {"r²SCAN+rVV10": 1.69, "HSE06-D3(BJ)": 2.12}, "band_edges_from_the_vacuum_eV": {"r²SCAN+rVV10": {"highest_filled": -5.24, "lowest_empty": -3.56}, "HSE06-D3(BJ)": {"highest_filled": -5.49, "lowest_empty": -3.37}}, "dipole_e_Å": 0.04}, {"state": "the arriving gas", "is": "a molecule of HBr", "lengths_Å": {"Br81–H82": 1.42}, "stiff_vibrations_per_cm": [2637], "bonded_neighbours_Å": {"Br81": "H82 1.42", "H82": "Br81 1.42"}, "loewdin_charges_e": {"Br81": -0.14, "H82": 0.22, "mean of all atoms": 0.04}, "homo_lumo_gap_eV": {"r²SCAN+rVV10": 6.8, "HSE06-D3(BJ)": 7.31}}, {"state": "the adsorbed complex", "is": "a minimum off the path, the lowest that was found with the gas whole, which may lie at another site", "energy_eV": -0.17, "lengths_Å": {"Br81–H82": 1.43, "H82–H80": 1.78, "H82–Si56": 2.94}, "stiff_vibrations_per_cm": [2079, 2157, 2179, 2464], "bonded_neighbours_Å": {"Si56": "H80 1.50, Si47 2.35, Si48 2.36, Si51 2.40", "H80": "Si56 1.50", "Br81": "H82 1.43", "H82": "Br81 1.43"}, "loewdin_charges_e": {"Si56": 0.15, "H80": -0.08, "Br81": -0.14, "H82": 0.19, "mean of all atoms": 0.04}, "gap_eV": {"r²SCAN+rVV10": 1.68, "HSE06-D3(BJ)": 2.12}, "dipole_e_Å": -0.05}, {"state": "the surface after the step", "is": "a minimum", "energy_eV": -0.26, "lengths_Å": {"Si49–Br81": 2.25, "Si48–H82": 1.48, "Br81–H82": 2.74, "Si49–Si48": 3.64}, "stiff_vibrations_per_cm": [2127, 2154, 2179, 2184], "bonded_neighbours_Å": {"Si48": "H82 1.48, Si36 2.34, Si33 2.34, Si56 2.35", "Si49": "H73 1.50, Br81 2.25, Si52 2.38, Si41 2.40", "Br81": "Si49 2.25", "H82": "Si48 1.48"}, "loewdin_charges_e": {"Si48": 0.15, "Si49": 0.4, "Br81": -0.2, "H82": -0.09, "mean of all atoms": 0.04}, "gap_eV": {"r²SCAN+rVV10": 1.78, "HSE06-D3(BJ)": 2.22}, "band_edges_from_the_vacuum_eV": {"r²SCAN+rVV10": {"highest_filled": -5.48, "lowest_empty": -3.7}, "HSE06-D3(BJ)": {"highest_filled": -5.74, "lowest_empty": -3.52}}, "dipole_e_Å": -0.12}]}, "structures": {"about": "Positions in Å of the reacting groups and the atoms that hold them, with the vacuum along +z. The minima and saddles are r²SCAN+rVV10's. The slab is periodic in its plane, so two bonded atoms may be printed a cell apart.", "the surface before the step": "Si33 0.00 5.44 12.49; Si36 2.72 2.72 12.23; Si41 4.15 6.72 13.72; Si48 1.44 4.00 13.72; Si49 3.23 4.93 14.94; Si52 4.93 3.23 14.94; Si56 0.51 2.21 14.94; H73 2.85 5.31 16.34", "the surface after the step": "Si33 -0.07 5.44 12.40; Si36 2.73 2.73 12.22; Si41 4.23 6.73 13.85; Si48 1.31 3.97 13.60; Si49 4.07 5.16 15.66; Si52 5.10 3.10 15.02; Si56 0.49 2.23 14.94; H73 5.14 5.64 16.59; Br81 2.32 5.15 17.08; H82 2.20 4.89 14.36"}, "run_times": ["search for the step's paths with the learned potential PET-MAD and D3(BJ), 2 runs (82 atoms): 1,906 to 3,557 s each on 16 vCPUs (AMD EPYC).", "starts for a second search with the learned potential PET-MAD and D3(BJ), 2 runs (82 atoms): 172 to 425 s each on 8 vCPUs (AMD EPYC).", "searches for saddles and their ends with a learned potential, and not DFT, 2 runs (82 atoms): 28 to 101 s each on one shared H100.", "search for the lowest product with the learned potential PET-MAD and D3(BJ) (82 atoms): 127 s on 16 vCPUs (AMD EPYC).", "r²SCAN+rVV10 relaxation, with the learned potential PET-MAD choosing the steps, 4 runs (80 to 82 atoms): 27 to 47 s each on 16 vCPUs (AMD EPYC, Intel Xeon).", "r²SCAN+rVV10 single point, with a search for lower electronic states, 4 runs (80 to 82 atoms): 41 to 98 s each on 16 vCPUs (AMD EPYC, Intel Xeon).", "r²SCAN+rVV10 relaxation of a molecule in the DFT code, with the learned potential PET-MAD choosing the steps (2 atoms): 11 s on 8 vCPUs (AMD EPYC).", "r²SCAN+rVV10 single point of a molecule in the DFT code, with a search for lower electronic states (2 atoms): 13 s on 8 vCPUs (AMD EPYC).", "rev-vdW-DF2 single point of a molecule in the DFT code, with a search for lower electronic states (2 atoms): 11 s on 8 vCPUs (AMD EPYC).", "RPBE single point of a molecule in the DFT code, with a search for lower electronic states (2 atoms): 6 s on 8 vCPUs (AMD EPYC).", "HSE06-D3(BJ) single point of a molecule in the DFT code, with a search for lower electronic states (2 atoms): 15 s on 8 vCPUs (AMD EPYC).", "ωB97M-V single point of a molecule in the DFT code, with a search for lower electronic states (2 atoms): 37 s on 8 vCPUs (AMD EPYC).", "rev-vdW-DF2 single point, with a search for lower electronic states, 3 runs (80 to 82 atoms): 26 to 47 s each on 16 vCPUs (AMD EPYC, Intel Xeon).", "RPBE single point, with a search for lower electronic states, 3 runs (80 to 82 atoms): 24 to 31 s each on 16 vCPUs (AMD EPYC, Intel Xeon).", "HSE06-D3(BJ) single point, with a search for lower electronic states, 3 runs (80 to 82 atoms): 13 to 15 s each on one H200.", "ωB97M-V single point, with a search for lower electronic states, 3 runs (80 to 82 atoms): 27 to 29 s each on one H200.", "r²SCAN+rVV10 force constants by finite differences in the DFT code, 3 runs (80 to 82 atoms): 239 to 481 s each on 16 vCPUs (AMD EPYC, Intel Xeon).", "r²SCAN+rVV10 force constants by finite differences in the DFT code (2 atoms): 19 s on 8 vCPUs (AMD EPYC).", "single points on a second search's paths with the learned potential PET-MAD and D3(BJ) (82 atoms): 29 s on 4 vCPUs (Intel Xeon).", "r²SCAN+rVV10 search for saddles and their ends in the DFT code, with the learned potential PET-MAD choosing the steps (82 atoms): 849 s on 16 vCPUs (AMD EPYC)."]}